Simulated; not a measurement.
{"formula": "NiPdSn", "space_group": "P2_1/m", "property": "Mössbauer parameters", "of": {"nucleus": "119Sn"}, "method": {"name": "r²SCAN", "program": "dft", "known_error": "In our tests its isomer shifts missed 27 measured ones by 0.12 mm/s on average, and its splittings were typically a quarter off, and too large for tin(II)."}, "notes": ["The parameters are for atoms at rest. Velocities are for the γ ray of 23.87 keV. The splitting has the sign of eQVzz, for the excited level's tabulated quadrupole moment Q of −132 mb (Stone, IAEA, INDC(NDS)-0833, 2021).", "The isomer shift is against CaSnO₃ or SnO₂, from the density at the nucleus by a straight line that is fitted to the measured shifts of 27 sites. How well it ranks similar crystals hasn't been tested.", "Spin–orbit coupling is left out, which can move the gradients at and beside Sn. In our tests it moved some heavy elements' by next to nothing, and Bi's in Bi₂Se₃ by over half."], "values": {"sites": {"Sn": {"isomer_shift_mm_per_s": 1.64, "quadrupole_splitting_mm_per_s": 0.56, "Vzz_1e21_V_per_m2": -6.54, "asymmetry": 0.4, "Vzz_axis": "towards a neighbouring Ni"}}}, "structure": {"cell": {"a": 3.928, "b": 3.776, "c": 6.395, "beta": 98.93}, "sites": [["Ni", "2e", 0.2495, 0.25, 0.4951], ["Pd", "2e", 0.833, 0.25, 0.8342], ["Sn", "2e", 0.6821, 0.25, 0.2327]], "relaxed_in": "r²SCAN", "starting_structure": "a calculated one from the Alexandria database"}, "ground_state": {"method": "r²SCAN", "program": "dft", "energy_above_hull_meV_per_atom": 51, "magnetic_order": "none"}, "notes_on_the_results": {"notes": ["By Löwdin's projections, Sn's valence shell holds 1.44 s and 2.83 p electrons, of which the p orbital along the axis of Vzz holds 1.00 electrons, and the two across it 0.91 each on average. These counts move charge from anions to cations, so they compare only between sites with like neighbours, and to about 0.03 electron. In our tests an imbalance of under 0.2 electron followed the gradient poorly. In a few test crystals an s electron was worth about +3.6 mm/s of shift, and a p electron −0.4."]}, "run_times": {"this_property": ["r²SCAN single point with electric field gradients, 2 runs (6 atoms): 19 s (2,016 k-points) and 32 s (4,158 k-points) on 16 vCPUs (AMD EPYC).", "r²SCAN single point (6 atoms, 968 k-points): 52 s on 4 vCPUs (AMD EPYC).", "Together these used 17 vCPU-minutes."]}}